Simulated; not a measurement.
{"formula": "CsLi2(OH)3", "space_group": "P2_1/m", "property": "electronic permittivity and Born charges", "method": {"name": "HSE06 perturbation theory, with the ions held, on the structure from r²SCAN", "program": "dft", "known_error": "In our tests of HSE06 on 19 crystals without moments, the electronic permittivity was typically 2% from the measured one, and at worst 35% too low, but no tested crystal was molecular or hydrogen-bonded."}, "notes": ["The indices and the reflectance, at normal incidence, hold well below the gap and above the vibrations, and the polarisability is by Clausius and Mossotti's relation. A single permittivity is a mean over directions, and the single index and the reflectance follow from the mean electronic permittivity. The principal indices are listed lowest first, and the birefringence is their spread.", "Tensors have x along a and y in the plane of a and b, and a Born tensor is that of the atom at its site's listed position, with a row for each direction of the field. An element's sites are numbered in the structure's order.", "The structure's stability wasn't tested in HSE06.", "The remaining notes are on the crystal's structure and ground state.", "The gap in r²SCAN is typically 20 to 30% too narrow, by our tests."], "caution": "The crystal's structure or ground state is in some doubt; see the notes after the results.", "structure": {"cell": {"a": 6.353, "b": 5.291, "c": 6.32, "beta": 106.17}, "sites": [["Cs", "2e", 0.2253, 0.25, 0.3436], ["Li", "4f", 0.3155, 0.5036, 0.8497], ["O", "2e", 0.0906, 0.25, 0.8163], ["O", "2e", 0.5705, 0.25, 0.9022], ["O", "2e", 0.712, 0.25, 0.3818], ["H", "2e", -0.0314, 0.25, 0.878], ["H", "2e", 0.6157, 0.25, 0.7692], ["H", "2e", 0.8409, 0.25, 0.5067]], "relaxed_in": "r²SCAN", "starting_structure": "a measured one from the Crystallography Open Database"}, "values": {"electronic_permittivity": 2.48, "refractive_index": 1.58, "principal_refractive_indices": [1.572, 1.578, 1.58], "birefringence": 0.008, "reflectance_below_the_gap": 0.05, "electronic_polarisability_Å3_per_formula_unit": 8.06, "electronic_permittivity_tensor": [[2.47, 0, 0.01], [0, 2.49, 0], [0.01, 0, 2.49]], "born_charges_e": [{"site": "Cs", "mean": 1.3, "tensor": [[1.35, 0, -0.02], [0, 1.31, 0], [-0.01, 0, 1.23]]}, {"site": "Li", "mean": 1.01, "tensor": [[0.98, 0.02, 0.01], [0.03, 1.03, 0], [0.01, 0.01, 1.03]]}, {"site": "O1", "mean": -1.43, "tensor": [[-1.28, 0, -0.22], [0, -1.48, 0], [-0.16, 0, -1.55]]}, {"site": "O2", "mean": -1.36, "tensor": [[-1.37, 0, -0.11], [0, -1.46, 0], [-0.17, 0, -1.26]]}, {"site": "O3", "mean": -1.51, "tensor": [[-1.48, 0, 0.04], [0, -1.57, 0], [0.06, 0, -1.47]]}, {"site": "H1", "mean": 0.29, "tensor": [[0.17, 0, 0.14], [0, 0.38, 0], [0.13, 0, 0.33]]}, {"site": "H2", "mean": 0.31, "tensor": [[0.32, 0, 0.11], [0, 0.4, 0], [0.11, 0, 0.2]]}, {"site": "H3", "mean": 0.37, "tensor": [[0.31, 0, 0.05], [0, 0.37, 0], [0.02, 0, 0.44]]}]}, "ground_state": {"method": "r²SCAN", "program": "dft", "energy_above_hull_meV_per_atom": 0, "magnetic_order": "none"}, "notes_on_the_results": {"notes": ["The remaining notes are on the crystal's structure and ground state.", "Learned potentials relaxed some other structures of this formula and put them higher, and DFT didn't calculate them, so one may still be lower."]}, "run_times": {"this_property": ["HSE06 single point (18 atoms, 18 k-points): 7 s on 16 vCPUs (AMD EPYC).", "HSE06 DFPT permittivity and Born charges with their ground state (18 atoms, 18 k-points, further k-points of its own for the field's response): 45 s on 16 vCPUs (AMD EPYC).", "Together these used 14 vCPU-minutes."]}}